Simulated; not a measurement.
{"material": "amorphous Si₈₂Na₁₀Zr₈ oxide", "family": "silicate glasses and oxynitrides", "design": {"base": "Si", "second": "Zr", "second_percent": 8, "third": "Na", "third_percent": 10, "fourth": null, "fourth_percent": 0, "nitrogen": 0}, "nominal_atomic_percent": {"Na": 3.51, "O": 64.91, "Si": 28.77, "Zr": 2.81}, "method": "The learned potential PET-MAD-S 1.6 cooled 6 melts of about 101 atoms (starting temperature 3800 to 4500 K) at 84 to 99 K/ps, with its pressure corrected to DFT's, to 45% of their starting temperature, and then to 300 K in a few ps. r²SCAN+rVV10 then relaxed each glass's atoms and volume at 0 K. Springs kept the hot anions from pairing. So fast a quench leaves more disorder than a real glass has, and the composition may really crystallise or unmix. VASP then calculated the cells in r²SCAN+rVV10 at one k-point, without spin. A cell counts as relaxed if no force is over 0.15 eV/Å. A learned potential proposes how the ions follow a strain or a field, and directions in which it slides are pinned. That can leave one cell's modulus a fifth too high. The moduli are Voigt's averages, an upper bound. Neighbours are counted within 1.32 times the cation's usual distance to its three nearest anions, and their means are over the cations. The mean bond length averages each kind of bond's median. The formation energy is from the elements' crystals and molecules, whose runs had their own cutoff and k-meshes, with no correction. The electrons' responses are plain r²SCAN's. The spectrum is of independent electrons on a finer mesh, with the empty bands raised by HSE06's shift. Tauc's line is fitted where α is 30,000 to 200,000 per cm, and no gap is given where it ends well below the cells' lowest transitions. The index is at 633 nm, from ε∞ in a finite field, with that spectrum's dispersion.", "check_against_measurements": {"summary": "Against measurements on dense films and bulk glasses of oxides and oxynitrides, this method's mean error, and its root-mean-square error in a change, were: density 1% low and 5% (45 cases); Young's modulus 18% low and 21% (29 cases); index 1% high and 3% (34 cases); dielectric constant κ 3% low and 37% (76 cases); Tauc gap 13% low and 23% (31 cases, and 1 with no value). Over amorphous materials of all sorts, they were 1% high and 2% for 50 bond lengths, and 1% high and 13% for 53 coordination numbers. No formation energy or thermal conductivity was compared.", "properties": {"density": {"bar": "met", "least_change_taken_as_resolved": "12%"}, "Young's modulus": {"bar": "missed, with an error in a change of 21% (23% among films), against a bar of 11% and 64% for predicting no change", "least_change_taken_as_resolved": "26%"}, "refractive index": {"bar": "missed, with an error in a change of 4.1% among films, against a bar of 3.5% and 19% for predicting no change", "least_change_taken_as_resolved": "7%"}, "dielectric constant κ": {"bar": "missed, with an error in a change of 37% (45% among films), against a bar of 15% and 90% for predicting no change", "least_change_taken_as_resolved": "45%"}, "Tauc gap": {"bar": "missed, with an error in a change of 23%, against a bar of 9% and 39% for predicting no change", "least_change_taken_as_resolved": "26%"}, "mean bond length": {"bar": "missed, with an error in a change of 2.7% among films, against a bar of 2% and 22% for predicting no change", "least_change_taken_as_resolved": "4%"}, "mean coordination number": {"bar": "missed, with an error in a change of 13% (15% among films), against a bar of 10% and 69% for predicting no change", "least_change_taken_as_resolved": "17%"}}}, "density_g_per_cm3": {"mean": 2.472, "standard_error": 0.05, "cells": 6}, "youngs_modulus_gpa": {"mean": 68.512, "standard_error": 2.826, "cells": 6}, "refractive_index": {"mean": 1.525, "standard_error": 0.014, "cells": 4}, "static_dielectric_constant": {"mean": 4.982, "standard_error": 0.178, "cells": 4}, "tauc_gap_ev": {"mean": 5.51, "standard_error": 0.192, "cells": 4}, "mean_coordination": {"mean": 4.244, "standard_error": 0.039, "cells": 6}, "mean_bond_length_angstrom": {"mean": 1.783, "standard_error": 0.013, "cells": 6}, "formation_energy_ev_per_atom": {"mean": -2.977, "standard_error": 0.005, "cells": 6}, "reuss_lower_bound_on_youngs_modulus_gpa": 62.241, "neighbours": {"Na": {"O": {"number": 5.409, "median_distance_angstrom": 2.522}}, "O": {"Na": {"number": 0.303, "median_distance_angstrom": 2.522}, "Si": {"number": 1.774, "median_distance_angstrom": 1.622}, "Zr": {"number": 0.224, "median_distance_angstrom": 2.058}}, "Si": {"O": {"number": 4.006, "median_distance_angstrom": 1.622}}, "Zr": {"O": {"number": 5.176, "median_distance_angstrom": 2.058}}}, "spectrum": {"note": "Near and below the gap it includes the defect states that so fast a quench leaves.", "photon_energy_ev": [4.5, 5.0, 5.5, 6.0, 6.5, 7.0, 7.5, 8.0, 8.5], "epsilon_2": [0.0, 0.0, 0.005, 0.008, 0.076, 0.201, 0.439, 0.693, 0.735]}, "notes_on_the_results": {"remarks": ["HSE06's highest filled and lowest empty levels at Γ, which may be a defect's, lie 6.15, 5.91, 3.99, 5.75 eV apart in the cells. It puts the six levels on each side of the gap 1.22 eV further apart, on average, than r²SCAN does.", "Tauc's line is fitted to the cells' mean r²SCAN spectrum of independent electrons, raised by that much, where α is 30,000 to 200,000 cm⁻¹. α first reaches 10,000 cm⁻¹ at 6.40 eV and 100,000 cm⁻¹ at 7.55 eV.", "The cells' own indices are 1.516, 1.544, 1.550, 1.489, and those cells' mean density is 2.503 g/cm³."]}, "run_times": ["melt and quench on the learned potential PET-MAD-S 1.6 (with VASP's single points, to correct its pressure), 6 runs (99 to 102 atoms): 5,955 to 6,987 s each on 4 vCPUs (AMD EPYC).", "r²SCAN+rVV10 relaxation in VASP, 6 runs (99 to 102 atoms): 425 to 2,200 s each on 16 vCPUs (AMD EPYC, Intel Xeon).", "r²SCAN response to a field in VASP, 4 runs (99 to 102 atoms): 851 to 2,695 s each on 16 vCPUs (AMD EPYC, Intel Xeon).", "r²SCAN response to a field in VASP (again, by damped steps, as the Born charges had missed their sum rule), 3 runs (99 to 102 atoms): 1,030 to 2,460 s each on 16 vCPUs (AMD EPYC, Intel Xeon).", "r²SCAN+rVV10 force constants in VASP, 4 runs (99 to 102 atoms): 1,300 to 1,603 s each on 16 vCPUs (AMD EPYC, Intel Xeon).", "r²SCAN+rVV10 elastic constants in VASP, 6 runs (99 to 102 atoms): 1,338 to 2,558 s each on 16 vCPUs (AMD EPYC, Intel Xeon).", "HSE06 levels in VASP, 4 runs (99 to 102 atoms): 145 to 246 s each on 16 vCPUs (AMD EPYC, Intel Xeon).", "r²SCAN optical spectrum in VASP, 4 runs (99 to 102 atoms): 487 to 911 s each on 16 vCPUs (AMD EPYC, Intel Xeon)."]}